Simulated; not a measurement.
{"formula": "CsPbI2Cl", "space_group": "P4/mmm", "property": "relaxed structure and formation energy", "method": {"name": "r²SCAN+rVV10", "program": "dft"}, "notes": ["A learned potential took the relaxation's first steps, and DFT finished it. No distortion of lower symmetry was looked for, except any that an order of spins or orbitals brings, so the crystal may be unstable against one.", "The values with spin–orbit coupling rest on a further run, with no atom moved. All the others leave it out. In our tests on four compounds of Pb, formation energies lay 0.12 eV per atom below measured enthalpies on average without the coupling, and 0.03 below with it.", "The hull is built from a list of measured and predicted phases of these elements, in the same method. Most of those were relaxed by a learned potential and then loosely by DFT, which in a few left the potential's cell as it was.", "Without spin–orbit coupling, which lowers free atoms of Tl, Pb, Bi and Po, the cohesive energy is too high.", "The formation energy is relative to bcc Cs, fcc Pb, solid I₂ and Cl₂ molecules.", "Our list of phases has no other structure of this formula, so none was compared.", "Without spin–orbit coupling, the gap in r²SCAN+rVV10 of a compound of Pb, Bi or Po can be far wider than the real one, as it is in PbTe and Bi₂Te₃.", "With spin–orbit coupling a gap in r²SCAN+rVV10 is usually too narrow, so it needn't be nearer the real one than the gap without."], "values": {"formation_energy_eV_per_atom": -1.355, "energy_above_hull_meV_per_atom": 56, "cohesive_energy_eV_per_atom": 2.97, "band_gap_eV": 1.64, "gap_is_direct": true, "least_direct_gap_eV": 1.64, "density_g_per_cm3": 4.69, "volume_Å3_per_atom": 44.53, "magnetic_order": "none", "formation_energy_with_spin_orbit_eV_per_atom": -1.298, "band_gap_with_spin_orbit_eV": 0.51, "least_direct_gap_with_spin_orbit_eV": 0.51, "dimensions_of_bonding": 3, "is_polar": false, "nearest_neighbours_Å": {"Pb–Cl": 2.8, "Pb–I": 3.15, "Cs–I": 4.22}, "neighbours": {"Cs": "8 I at 4.22 Å [distorted CsI₈ cube]", "Pb": "2 Cl at 2.80 Å (180° apart) and 4 I at 3.15 Å [PbCl₂I₄ octahedron]", "I": "2 Pb at 3.15 Å (180° apart) and 4 Cs at 4.22 Å", "Cl": "2 Pb at 2.80 Å (180° apart)"}, "shortest_distances_of_other_pairs_Å": {"Cs–Cl": 4.46}, "lowest_mixture_of_other_formulas": [{"formula": "CsPbI3", "space_group": "Pnma", "share_of_atoms": 0.571, "formation_energy_eV_per_atom": -1.196, "structure_is_from": "the Materials Project"}, {"formula": "CsPb2Cl5", "space_group": "I4/mcm", "share_of_atoms": 0.229, "formation_energy_eV_per_atom": -1.71, "structure_is_from": "the Materials Project"}, {"formula": "Cs2PbI2Cl2", "space_group": "I4/mmm", "share_of_atoms": 0.2, "formation_energy_eV_per_atom": -1.683, "structure_is_from": "the Materials Project"}], "energy_above_that_mixture_meV_per_atom": 56}, "structure": {"cell": {"a": 6.31, "c": 5.592}, "sites": [["Cs", "1a", 0, 0, 0], ["Pb", "1d", 0.5, 0.5, 0.5], ["I", "2e", 0, 0.5, 0.5], ["Cl", "1c", 0.5, 0.5, 0]], "relaxed_in": "r²SCAN+rVV10", "before_relaxation": {"source": "a calculated one from the Alexandria database", "space_group": "P4/mmm", "cell": {"a": 6.428, "c": 5.691}, "sites": [["Cs", "1a", 0, 0, 0], ["Pb", "1d", 0.5, 0.5, 0.5], ["I", "2e", 0, 0.5, 0.5], ["Cl", "1c", 0.5, 0.5, 0]]}}, "notes_on_the_results": {"notes": ["Through its 4 I and 2 Cl, Pb shares corners with 6 Pb (Pb–Cl/I–Pb 180°). That count leaves out Cs.", "No moments survive from a start with parallel spins.", "The band gap is direct, at A."], "on_the_method": {"known_error": "On compounds with a large volume per atom in our tests, it missed measured formation enthalpies by 0.06 eV per atom and volumes by 1.7% on average. Its competing phases and elements may have used any of our builds. Put on one zero, their energies agreed within 0.13 meV per atom in nine of ten, but about one magnetic run in fifty ended in another state."}}, "run_times": {"relaxation_and_ground_state": ["The learned potential PET-MAD, first guess at the structure, which DFT may not use (5 atoms): 11 s on 4 vCPUs (AMD EPYC).", "r²SCAN+rVV10 single point, 2 runs (5 atoms, 36 k-points): 6 s and 10 s (spin-polarised) on 4 vCPUs (Intel Xeon).", "r²SCAN+rVV10 relaxation, 2 runs (5 atoms): 17 s (36 k-points, 5 steps) and 29 s (180 k-points, 4 steps) on 4 vCPUs (Intel Xeon).", "r²SCAN+rVV10 single point with band energies, 2 runs (5 atoms, 48 k-points): 8 s (bands at 3 k-points) and 19 s (bands at 55 k-points) on 4 vCPUs (Intel Xeon).", "r²SCAN+rVV10+SOC single point with band energies (5 atoms, 36 k-points, bands at 9 k-points): 20 s on 4 vCPUs (Intel Xeon).", "r²SCAN+rVV10+SOC single point with band energies (5 atoms, 36 k-points, with a search for the band edges over many further k-points): 8 s on 16 vCPUs (Intel Xeon).", "Together these used 10 vCPU-minutes."]}}